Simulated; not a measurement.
{"formula": "Rb(H2SO4)(HSO4)", "space_group": "P2_1/c", "property": "electric field gradients and quadrupole couplings", "method": {"name": "r²SCAN", "program": "dft", "known_error": "In our tests on 74 crystals, 83 quadrupole couplings of various elements lay typically 10% from the measured ones, and within 25% four times in five, though small ones can be far off."}, "notes": ["The gradients are for atoms at rest. Vzz is the tensor's principal value of largest size. A coupling is the size of eQVzz/h, for the isotope's tabulated quadrupole moment Q (Stone, IAEA, INDC(NDS)-0833, 2021). A site's number counts its element's sites in the structure's order.", "Our tests had no ²H. Where water or a CH₃, NH₃ or NH₄ group turns, a measured coupling is an average, and can be far smaller.", "The remaining notes are on the crystal's structure and ground state.", "The gap in r²SCAN is typically 20 to 30% too narrow, by our tests."], "caution": "Some of these results are doubtful; see the notes after them.", "values": {"sites": {"Rb": {"Vzz_1e21_V_per_m2": -2.25, "asymmetry": 0.15, "Vzz_axis": "at 32° to its shortest bond (to O)", "isotope": "87Rb", "quadrupole_coupling_size_MHz": 7.25, "highest_NQR_line_MHz": 3.64}, "H1": {"Vzz_1e21_V_per_m2": 2.72, "asymmetry": 0.15, "isotope": "2H", "quadrupole_coupling_size_MHz": 0.188, "highest_NQR_line_MHz": 0.148}, "H2": {"Vzz_1e21_V_per_m2": 2.51, "asymmetry": 0.15, "isotope": "2H", "quadrupole_coupling_size_MHz": 0.173, "highest_NQR_line_MHz": 0.136}, "H3": {"Vzz_1e21_V_per_m2": 1.97, "asymmetry": 0.16, "isotope": "2H", "quadrupole_coupling_size_MHz": 0.136, "highest_NQR_line_MHz": 0.107}, "S1": {"Vzz_1e21_V_per_m2": -6.3, "asymmetry": 0.76, "isotope": "33S", "quadrupole_coupling_size_MHz": 10.6, "highest_NQR_line_MHz": 5.77}, "S2": {"Vzz_1e21_V_per_m2": 4.52, "asymmetry": 0.21, "isotope": "33S", "quadrupole_coupling_size_MHz": 7.58, "highest_NQR_line_MHz": 3.82}, "O1": {"Vzz_1e21_V_per_m2": 12.5, "asymmetry": 0.04, "isotope": "17O", "quadrupole_coupling_size_MHz": 7.73, "highest_NQR_line_MHz": 2.32}, "O2": {"Vzz_1e21_V_per_m2": 14.8, "asymmetry": 0.92, "isotope": "17O", "quadrupole_coupling_size_MHz": 9.13, "highest_NQR_line_MHz": 2.45}, "O3": {"Vzz_1e21_V_per_m2": 13.0, "asymmetry": 0.08, "isotope": "17O", "quadrupole_coupling_size_MHz": 8.04, "highest_NQR_line_MHz": 2.41}, "O4": {"Vzz_1e21_V_per_m2": 12.3, "asymmetry": 0.07, "isotope": "17O", "quadrupole_coupling_size_MHz": 7.63, "highest_NQR_line_MHz": 2.29}, "O5": {"Vzz_1e21_V_per_m2": 14.5, "asymmetry": 0.88, "isotope": "17O", "quadrupole_coupling_size_MHz": 8.96, "highest_NQR_line_MHz": 2.42}, "O6": {"Vzz_1e21_V_per_m2": 13.2, "asymmetry": 0.09, "isotope": "17O", "quadrupole_coupling_size_MHz": 8.19, "highest_NQR_line_MHz": 2.45}, "O7": {"Vzz_1e21_V_per_m2": 13.1, "asymmetry": 0.18, "isotope": "17O", "quadrupole_coupling_size_MHz": 8.14, "highest_NQR_line_MHz": 2.43}, "O8": {"Vzz_1e21_V_per_m2": 14.5, "asymmetry": 0.74, "isotope": "17O", "quadrupole_coupling_size_MHz": 8.95, "highest_NQR_line_MHz": 2.47}}}, "structure": {"cell": {"a": 7.361, "b": 12.419, "c": 7.914, "beta": 93.5}, "sites": [["Rb", "4e", 0.218, 0.0609, 0.1634], ["H", "4e", 0.1055, 0.7455, 0.6003], ["H", "4e", 0.33, 0.544, 0.113], ["H", "4e", 0.4747, 0.6549, 0.7574], ["S", "4e", 0.2466, 0.1124, 0.6792], ["S", "4e", 0.2526, 0.6984, 0.3222], ["O", "4e", 0.1056, 0.0734, 0.7804], ["O", "4e", 0.0861, 0.699, 0.1894], ["O", "4e", 0.178, 0.6526, 0.4728], ["O", "4e", 0.218, 0.2085, 0.5819], ["O", "4e", 0.2975, 0.0244, 0.5492], ["O", "4e", 0.3129, 0.69, 0.8477], ["O", "4e", 0.3942, 0.6316, 0.2538], ["O", "4e", 0.418, 0.122, 0.8023]], "relaxed_in": "r²SCAN", "starting_structure": "a calculated one from the Materials Project"}, "ground_state": {"method": "r²SCAN", "program": "dft", "energy_above_hull_meV_per_atom": 0, "magnetic_order": "none"}, "notes_on_the_results": {"notes": ["Among the atoms of Rb, Vzz lies along 2 different directions.", "Where the asymmetry is near 1, Vzz's sign and axis say little."]}, "run_times": {"this_property": ["r²SCAN single point with electric field gradients (56 atoms, 60 k-points): 30 s on 16 vCPUs (AMD EPYC)."]}}